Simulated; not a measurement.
{"series": "Reductive elimination of H–NMe2 from MH(NMe2), in the gas", "what_changes": "the central atom, M", "about": "These values are gathered from the members' own records, and the series may have further members that aren't given here. A pair of members is compared in the methods that have both. The methods disagree on it if two put it in opposite orders, each by more than any stated margin, and it's otherwise too close to tell if one is within that margin. Signs are counted likewise. A percentage is null where the mean size is within the margin. Agreement between methods doesn't show that they're right.", "quantities": [{"quantity": "the reaction's enthalpy at 298 K, in kJ/mol", "methods_and_checks": ["Single points, in Gaussian bases, on PBE0-D3(BJ) structures, with shared vibrational and spin–orbit terms. CCSD(T) is in a triple-zeta basis, with MP2's correction to quadruple zeta. A member may never have been made. The check that follows covers only the members that are marked as within it. On 16 measured enthalpies of reductive elimination (of H2, CH4, SiH4 or a halogen, mostly from groups 13 and 14), ωB97M-V is off by a mean of 11 kJ/mol (3.7%), and passes the marks that were set beforehand."], "members": [{"member": "ZnH(NMe2)", "note": "In ωB97M-V, the saddle is a mixture of spins (⟨S²⟩ is 0.26, against 0.00 for a pure singlet), and its energy isn't corrected for that.", "ωB97M-V": -6.8, "PBE0-D3(BJ)": -6.0, "r²SCAN-D4": 15.4, "ωB97M(2)": 0.6, "CCSD(T)": 7.6}, {"member": "SeH(NMe2)", "ωB97M-V": 120.8, "PBE0-D3(BJ)": 131.5, "r²SCAN-D4": 133.8, "ωB97M(2)": 131.8, "CCSD(T)": 124.4}, {"member": "TeH(NMe2)", "note": "Te has a degenerate ground state, whose spin–orbit lowering (about 27 kJ/mol to first order) is treated only roughly, and may be missed in part or wholly. Every method shares that error.", "ωB97M-V": 47.9, "PBE0-D3(BJ)": 58.1, "r²SCAN-D4": 55.9, "ωB97M(2)": 59.3, "CCSD(T)": 55.0}], "agreement": {"margin": 4.0, "all methods": {"on_each_member's_sign": {"agree": 2, "disagree": 1}, "on_each_pair's_order": {"agree": 3, "disagree": 0}}, "PBE0-D3(BJ) against ωB97M-V": {"on_each_member's_sign": {"agree": 3, "disagree": 0}, "on_each_pair's_order": {"agree": 3, "disagree": 0}, "mean_difference": 7.23, "mean_absolute_difference_as_percent_of_the_mean_size": 12.4, "mean_absolute_difference_in_changes_between_members_as_percent_of_their_mean_size": 7.8}, "r²SCAN-D4 against ωB97M-V": {"on_each_member's_sign": {"agree": 2, "disagree": 1}, "on_each_pair's_order": {"agree": 3, "disagree": 0}, "mean_difference": 14.4, "mean_absolute_difference_as_percent_of_the_mean_size": 24.6, "mean_absolute_difference_in_changes_between_members_as_percent_of_their_mean_size": 11.1}, "ωB97M(2) against ωB97M-V": {"on_each_member's_sign": {"agree": 2, "disagree": 0, "too_close_to_tell": 1}, "on_each_pair's_order": {"agree": 3, "disagree": 0}, "mean_difference": 9.93, "mean_absolute_difference_as_percent_of_the_mean_size": 17.0, "mean_absolute_difference_in_changes_between_members_as_percent_of_their_mean_size": 3.1}, "CCSD(T) against ωB97M-V": {"on_each_member's_sign": {"agree": 2, "disagree": 1}, "on_each_pair's_order": {"agree": 3, "disagree": 0}, "mean_difference": 8.37, "mean_absolute_difference_as_percent_of_the_mean_size": 14.3, "mean_absolute_difference_in_changes_between_members_as_percent_of_their_mean_size": 8.5}}}, {"quantity": "the saddle point's enthalpy over the separate reactants at 298 K, in kJ/mol", "methods_and_checks": ["Single points, in Gaussian bases, on PBE0-D3(BJ) structures, with shared vibrational and spin–orbit terms. CCSD(T) is in a triple-zeta basis, with MP2's correction to quadruple zeta. A member may never have been made. The check that follows covers only the members that are marked as within it. A check on 9 measured activation energies (of β-hydride elimination from alkyls of B, Al and Ga, and of the decay of SiH4, Si2H6 and GeH4) missed its marks, as only 5 gave a saddle in PBE0. With ωB97M-V added for such saddles, 9 of the same cases give one, and ωB97M-V is off by a mean of 10 kJ/mol (6.3%), and most on Si2H6, whose saddle lies under its products. Its changes between like molecules are 83% off, and too few are clear for a verdict."], "members": [{"member": "ZnH(NMe2)", "note": "In ωB97M-V, the saddle is a mixture of spins (⟨S²⟩ is 0.26, against 0.00 for a pure singlet), and its energy isn't corrected for that.", "ωB97M-V": 252.5, "PBE0-D3(BJ)": 229.7, "r²SCAN-D4": 218.4, "ωB97M(2)": 253.9, "CCSD(T)": 228.8}, {"member": "SeH(NMe2)", "note": "The saddle is a singlet, and leads to products of that spin or to their complex. Reaching the triplet product needs a change of spin, and a saddle in that spin may lie lower.", "ωB97M-V": 141.5, "PBE0-D3(BJ)": 133.5, "r²SCAN-D4": 127.1, "ωB97M(2)": 139.0, "CCSD(T)": 135.0}, {"member": "TeH(NMe2)", "note": "The saddle is a singlet, and leads to products of that spin or to their complex. Reaching the triplet product needs a change of spin, and a saddle in that spin may lie lower. Te has a degenerate ground state, whose spin–orbit lowering (about 27 kJ/mol to first order) is treated only roughly, and may be missed in part or wholly. Every method shares that error.", "ωB97M-V": 140.9, "PBE0-D3(BJ)": 129.9, "r²SCAN-D4": 123.3, "ωB97M(2)": 136.0, "CCSD(T)": 131.6}], "agreement": {"margin": 4.0, "all methods": {"on_each_member's_sign": {"agree": 3, "disagree": 0}, "on_each_pair's_order": {"agree": 2, "disagree": 0, "too_close_to_tell": 1}}, "PBE0-D3(BJ) against ωB97M-V": {"on_each_member's_sign": {"agree": 3, "disagree": 0}, "on_each_pair's_order": {"agree": 2, "disagree": 0, "too_close_to_tell": 1}, "mean_difference": -13.9, "mean_absolute_difference_as_percent_of_the_mean_size": 7.8, "mean_absolute_difference_in_changes_between_members_as_percent_of_their_mean_size": 13.3}, "r²SCAN-D4 against ωB97M-V": {"on_each_member's_sign": {"agree": 3, "disagree": 0}, "on_each_pair's_order": {"agree": 2, "disagree": 0, "too_close_to_tell": 1}, "mean_difference": -22.0, "mean_absolute_difference_as_percent_of_the_mean_size": 12.4, "mean_absolute_difference_in_changes_between_members_as_percent_of_their_mean_size": 17.7}, "ωB97M(2) against ωB97M-V": {"on_each_member's_sign": {"agree": 3, "disagree": 0}, "on_each_pair's_order": {"agree": 2, "disagree": 0, "too_close_to_tell": 1}, "mean_difference": -2.0, "mean_absolute_difference_as_percent_of_the_mean_size": 1.6, "mean_absolute_difference_in_changes_between_members_as_percent_of_their_mean_size": 5.6}, "CCSD(T) against ωB97M-V": {"on_each_member's_sign": {"agree": 3, "disagree": 0}, "on_each_pair's_order": {"agree": 2, "disagree": 0, "too_close_to_tell": 1}, "mean_difference": -13.2, "mean_absolute_difference_as_percent_of_the_mean_size": 7.4, "mean_absolute_difference_in_changes_between_members_as_percent_of_their_mean_size": 15.4}}}]}